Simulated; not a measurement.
{"formula": "SrCaRu2Si4", "space_group": "Pm", "property": "Bader charges", "method": {"name": "r²SCAN, with Bader's analysis of the density", "program": "our DFT code", "known_error": "In our tests on over 100 crystals, our DFT code's and VASP's mean charges of an element differed by 0.01 e in the median, and by about 0.3 e at most, in perchlorates, where our DFT code's match a calculation with all the electrons."}, "notes": ["Sites are numbered by element in the order of the structure's list, and are given only where an element's atoms differ by 0.05 e or more.", "A Bader charge is not an oxidation state: in a salt it's usually smaller, and in an alloy it also counts how the atoms share the space.", "Our own script averages the atoms' charges, and gives any maximum of the density on a bond between two like atoms of a non-metal or metalloid to those atoms.", "Electrons between the atoms, as in an electride, count as an atom's unless the density has a maximum there."], "values": {"mean_charges_e": {"Sr": 1.32, "Ca": 1.38, "Ru": -1.21, "Si": -0.07}, "charges_of_unlike_sites_e": {"Ru1": -1.26, "Ru2": -1.16, "Si1": 0.48, "Si2": -0.58, "Si3": -0.68, "Si4": 0.5}, "mean_basin_volumes_Å3": {"Sr": 17.5, "Ca": 13.6, "Ru": 21.7, "Si": 18.7}}, "structure": {"cell": {"a": 4.582, "b": 3.994, "c": 8.355, "beta": 102.56}, "sites": [["Sr", "1a", 0, 0, 0], ["Ca", "1b", 0.1582, 0.5, 0.3949], ["Ru", "1a", 0.6969, 0, 0.5796], ["Ru", "1b", 0.456, 0.5, 0.8048], ["Si", "1a", 0.2458, 0, 0.6822], ["Si", "1a", 0.6101, 0, 0.2886], ["Si", "1b", 0.5477, 0.5, 0.1068], ["Si", "1b", 0.9075, 0.5, 0.6997]], "relaxed_in": "r²SCAN", "starting_structure": "a calculated one from the Open Quantum Materials Database"}, "ground_state": {"method": "r²SCAN", "program": "our DFT code", "energy_above_hull_meV_per_atom": 11, "magnetic_order": "none"}, "run_times": {"this_property": ["Our DFT code, r²SCAN single point with Bader charges (8 atoms, 616 k-points): 16 s on 16 vCPUs (AMD EPYC)."]}}